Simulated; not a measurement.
{"formula": "As2S3", "space_group": "P-1", "property": "lattice thermal conductivity", "of": {"temperature_K": 600}, "method": {"name": "the phonons' Boltzmann equation with three-phonon, four-phonon and isotope scattering, and wave-like tunnelling between branches, on forces from r²SCAN+rVV10", "program": "The DFT code, phono3py 4.13 and FourPhonon 1.3, with our own scripts for the force constants", "known_error": "Our test against measurement left out runs that failed such a check."}, "notes": ["An element's sites are numbered in the order in which the structure lists them.", "Wavevectors q are in the reciprocal axes of the conventional cell.", "The remaining notes are on the crystal's structure and ground state.", "A real form can lie above another if it is made at high pressure or temperature. DFT can also misrank two forms, as r²SCAN puts rutile above anatase, and hcp Co above bcc.", "The gap in r²SCAN+rVV10 is typically 20 to 30% too narrow, by our tests."], "caution": "Some of these results are doubtful; see the notes after them.", "values": {"conductivity_W_per_m_K": null}, "structure": {"cell": {"a": 5.759, "b": 8.807, "c": 10.266, "alpha": 77.9, "beta": 76.19, "gamma": 89.85}, "sites": [["As", "2i", 0.0648, 0.1369, 0.3318], ["As", "2i", 0.1881, 0.8271, 0.1626], ["As", "2i", 0.3766, 0.6764, 0.8339], ["As", "2i", 0.3911, 0.3616, 0.6723], ["S", "2i", 0.0543, 0.2759, 0.6262], ["S", "2i", 0.0985, 0.0804, 0.1213], ["S", "2i", 0.2475, 0.4236, 0.881], ["S", "2i", 0.2427, 0.3802, 0.2523], ["S", "2i", 0.311, 0.7761, 0.6228], ["S", "2i", 0.4986, 0.1182, 0.7556]], "relaxed_in": "r²SCAN+rVV10", "starting_structure": "a measured one from the Crystallography Open Database"}, "ground_state": {"method": "r²SCAN+rVV10", "program": "dft", "energy_above_hull_meV_per_atom": 6, "magnetic_order": "none"}, "notes_on_the_results": {"notes": ["The conductivity isn't settled, since much of the heat would pass by tunnelling between modes, which this method overestimates in a crystal of weakly bound layers, chains or molecules.", "The solution itself came to 0.77 W/(m K), as a mean over directions. That and the figures below may be far off, and count as no values. The force constants were fitted to the forces in 142 randomly displaced supercells, with Born charges found by perturbation theory with r²SCAN.", "By direction, the solution came to 1.05 W/(m K) along a, 0.88 along b and 0.43 along c, and its principal values are 0.37, 0.88 and 1.05. The lowest lies 1° from the normal to a and b. The lowest isn't settled, since much of it is tunnelling between modes, which this method overestimates across weakly bound layers or chains.", "The heat capacity is 1.63 MJ/(m³ K). In displacements as large as classical thermal motion's, the cubic forces are 23% of the harmonic ones. The strongest bonds set that figure, which says little of a loosely held atom. Over all the modes, most of which carry little heat, the phonons' widths are on average 3.9% of their frequencies, and would be 2.5% without four-phonon scattering. Four-phonon collisions make 21% of the scattering of those that carry the heat.", "Half of the heat is carried by phonons below 33 cm⁻¹, and nine tenths below 143, in a spectrum that reaches 393 and whose widest gap runs from 195 to 302. Half is carried by free paths of over 6.8 nm, in modes that hold 1.4% of the heat capacity. Half is carried by phonons that are faster than 1.7 km/s, and half by those that live longer than 3.6 ps. These medians follow whichever modes still carry the heat, so more scattering can raise them.", "By frequency, in steps of 20 cm⁻¹ from zero, the shares of the heat are 20, 40, 17, 3, 3, 3, 2, 3 and 3%, with 4% above 180. By branch, counted from the lowest at each wavevector, the first 6 carry 18, 18, 15, 13, 6 and 4%, and the other 54 together 26%.", "These are the 8 modes with the largest shares of the heat on this mesh of 315 wavevectors, each with its number of equivalent wavevectors, its frequency, speed and lifetime, and their joint share: branch 3 at q = (1/9, 0, 0), ×2, 25 cm⁻¹, 3.8 km/s, 13 ps, 3.4%; branch 2 at q = (0, 1/7, 0), ×2, 13 cm⁻¹, 2.3 km/s, 24 ps, 1.8%; branch 3 at q = (1/9, 0, 1/5), ×2, 27 cm⁻¹, 3.6 km/s, 7.5 ps, 1.7%; branch 2 at q = (1/9, 0, 0), ×2, 15 cm⁻¹, 2.3 km/s, 17 ps, 1.6%; branch 3 at q = (0, 1/7, 0), ×2, 16 cm⁻¹, 2.7 km/s, 13 ps, 1.4%; branch 4 at q = (1/9, 1/7, 1/5), ×2, 34 cm⁻¹, 3.1 km/s, 6.7 ps, 1.0%; branch 2 at q = (1/9, 0, 1/5), ×2, 17 cm⁻¹, 2.1 km/s, 12 ps, 0.9%; branch 3 at q = (1/9, 0, −1/5), ×2, 25 cm⁻¹, 3.0 km/s, 7.5 ps, 0.9%. The modes nearest Γ also stand for the longer waves that the mesh misses, so their shares, and those of the lowest frequencies, depend on the mesh. The four-phonon rates are sampled at random, so the lifetime and share of a mode that is scattered mostly that way can be far off.", "It would be 24% higher without four-phonon scattering, the same with one isotope of each element, and 3% lower by relaxation times, which treat every collision as resisting the flow. Tunnelling between modes gives 24% of it, or 0.18 W/(m K), which is left out of the shares of the heat above. Our own correction for the longest sound waves, which phono3py's mesh samples poorly, gives 9% of the conductivity. In grains of 100 nm, whose walls scatter every phonon, it is 0.70 W/(m K), or 91% as much. Of the heat in those grains, tunnelling aside, half is carried below 35 cm⁻¹ and nine tenths below 148, and the lowest three branches carry 48%. Tunnelling isn't calculated again for the mean values without four-phonon scattering, with one isotope of each element and in grains, but is held at 0.18 W/(m K).", "By the fitted force constants, the lowest optical mode at Γ is 15 cm⁻¹, moving the atoms mostly along a, with 60% of its kinetic energy on As (15% on As2 and 15% on As4) and 40% on S; and the lowest mode of the waves that double the cell, at q = (0, 0, 1/2), is 9 cm⁻¹, moving the atoms mostly along a, with 62% of its kinetic energy on As (16% on As3 and 16% on As1) and 38% on S. Under 40 cm⁻¹ the fit can be off by tens of cm⁻¹, and can hide a weak instability.", "In its harmonic spectrum, by frozen waves, a mode at Γ or on the zone's boundary is too soft, beside the calculation's noise, to be sure of its frequency or that it's real.", "The remaining notes are on the crystal's structure and ground state.", "The crystal lies 6 meV per atom above another structure of this formula, a measured one (COD 9008211) in space group P2_1/c."]}, "run_times": {"this_property": ["Drawing of randomly displaced supercells: 3 s on 4 vCPUs (AMD EPYC).", "r²SCAN+rVV10 single point, 146 runs: from 12 s (60 atoms, 6 k-points) to 56 s (100 atoms, 9 k-points) on 16 vCPUs (AMD EPYC), summing to 59 min.", "r²SCAN DFPT permittivity and Born charges with their ground state (20 atoms, 36 k-points, further k-points of its own for the field's response): 44 s on 16 vCPUs (AMD EPYC).", "phono3py and FourPhonon, phonon Boltzmann transport with three-phonon scattering and randomly sampled four-phonon processes, after a fit of force constants to given forces (20 atoms, 315 three-phonon q-points): 15 min on 16 vCPUs (Intel Xeon).", "Together these used 20 vCPU-hours."]}}